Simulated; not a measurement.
{"formula": "Y3Ir2", "space_group": "R-3", "property": "relaxed structure and formation energy", "method": {"name": "r²SCAN", "program": "our DFT code", "known_error": "On alloys and other crystals with few anions or none in our tests, it missed measured formation enthalpies by 0.05 eV per atom and volumes by 1.5% on average. Its competing phases and elements may have used any of our builds. Put on one zero, their energies agreed within 0.13 meV per atom in nine of ten, but about one magnetic run in fifty ended in another state."}, "notes": ["A learned potential took the relaxation's first steps, and DFT finished it. No distortion of lower symmetry was looked for, except any that an order of spins or orbitals brings, so the crystal may be unstable against one.", "The values with spin–orbit coupling rest on a further run, with no atom moved. All the others leave it out. In our tests on six compounds, our DFT code and VASP differed by 0.01 eV per atom on average in the coupling's effect on the formation energy.", "The hull is built from a list of measured and predicted phases of these elements, in the same method. Most of those were relaxed by a learned potential and then loosely by DFT, which in a few left the potential's cell as it was.", "In our tests the cohesive energies of 22 transition metals missed by 0.4 eV per atom on average, and a compound carries its elements' errors in proportion.", "The states at the Fermi level are averaged over about 0.1 eV.", "A label such as Y1 counts that element's sites, in the structure's order.", "The formation energy is relative to hcp Y (ferromagnetic in r²SCAN, unlike the real metal; the moments lower that metal by about 40 meV per Y atom) and fcc Ir."], "structure": {"cell": {"a": 8.533, "c": 16.721}, "sites": [["Y", "3a", 0, 0, 0], ["Y", "6c", 0, 0, 0.1992], ["Y", "18f", 0.0086, 0.2627, 0.5956], ["Ir", "18f", 0.0176, 0.6204, 0.5682]], "relaxed_in": "r²SCAN", "before_relaxation": {"source": "a guess, made by putting other elements into another crystal's structure, and relaxing or resizing it with learned potentials", "space_group": "R-3", "cell": {"a": 8.542, "c": 16.663}, "sites": [["Y", "3a", 0, 0, 0], ["Y", "6c", 0, 0, 0.1976], ["Y", "18f", 0.0064, 0.2611, 0.5929], ["Ir", "18f", 0.0159, 0.6233, 0.5698]]}}, "values": {"formation_energy_eV_per_atom": -0.825, "energy_above_hull_meV_per_atom": 20, "cohesive_energy_eV_per_atom": 6.15, "band_gap_eV": 0.0, "states_at_fermi_level_per_eV_per_atom": 0.54, "unenhanced_sommerfeld_coefficient_mJ_per_K2_per_mol_of_atoms": 1.27, "density_g_per_cm3": 9.23, "volume_Å3_per_atom": 23.43, "magnetic_order": "none", "formation_energy_with_spin_orbit_eV_per_atom": -0.801, "band_gap_with_spin_orbit_eV": 0.0, "states_at_fermi_level_with_spin_orbit_per_eV_per_atom": 0.59, "dimensions_of_bonding": 3, "is_polar": false, "nearest_neighbours_Å": {"Y–Ir": 2.81}, "neighbours": {"Y1": "6 Ir at 3.01 Å and 8 Y (2 at 3.33 and 6 at 3.38 Å)", "Y2": "6 Ir (3 at 2.83 and 3 at 3.03 Å) and 4 Y (1 at 3.33 and 3 at 3.43 Å)", "Y3": "5 Ir at 2.81 to 3.10 Å and 3 Y (1 at 3.38, 1 at 3.43 and 1 at 3.52 Å)", "Ir": "8 Y at 2.81 to 3.10 Å and 1 Ir at 2.98 Å"}, "lowest_mixture_of_other_formulas": [{"formula": "Y5Ir3", "space_group": "P4/ncc", "share_of_atoms": 0.533, "formation_energy_eV_per_atom": -0.832, "structure_is_from": "the Materials Project"}, {"formula": "Y4Ir3", "space_group": "R-3m", "share_of_atoms": 0.467, "formation_energy_eV_per_atom": -0.859, "structure_is_from": "Alexandria"}], "energy_above_that_mixture_meV_per_atom": 20}, "measured": ["Measured on Ir2Y3 (I4/mcm): band gap 0 eV (a metal, no gap)."], "notes_on_the_results": {"notes": ["Another structure of this formula, one from the Materials Project in space group I4/mcm, lies 2 meV per atom above the crystal, which counts as a tie, and its volume is about 3% smaller.", "The relaxed crystal is itself among the listed phases, one built by analogy with a form of La₃Ir₂.", "No lower state came from starting with parallel spins."]}, "run_times": {"relaxation_and_ground_state": ["The learned potential PET-MAD, first guess at the structure, which DFT may not use (15 atoms): 13 s on 4 vCPUs (AMD EPYC).", "Our DFT code, r²SCAN single point, 2 runs (15 atoms): 13 s (80 k-points, light settings) and 39 s (3×3×3 k-mesh, spin-polarised) on 4 vCPUs (Intel Xeon).", "Our DFT code, r²SCAN single point, 3 runs (15 atoms): from 7 s (80 k-points, spin-polarised, light settings) to 47 s (324 k-points) on 16 vCPUs, summing to 69 s.", "Our DFT code, r²SCAN relaxation (15 atoms, 5×5×5 k-mesh, 5 steps): 14 s on 16 vCPUs (Intel Xeon).", "Our DFT code, r²SCAN single point with band energies (15 atoms, 162 k-points, bands at 112 k-points): 48 s on 16 vCPUs (Intel Xeon).", "Our DFT code, r²SCAN single point with density of states (15 atoms, 4×4×4 k-mesh, 8×8×8 k-mesh for the density of states): 12 s on 16 vCPUs (Intel Xeon).", "Our DFT code, r²SCAN+SOC single point with density of states (15 atoms, 4×4×4 k-mesh, 8×8×8 k-mesh for the density of states): 82 s on 16 vCPUs (Intel Xeon).", "Together these used 64 vCPU-minutes."]}}